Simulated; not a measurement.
{"formula": "Zr2Ni2Rh", "space_group": "P4/mbm", "property": "relaxed structure and formation energy", "method": {"name": "r²SCAN", "program": "dft", "known_error": "On alloys and other crystals with few anions or none in our tests, it missed measured formation enthalpies by 0.05 eV per atom and volumes by 1.5% on average. Its competing phases and elements may have used any of our builds. Put on one zero, their energies agreed within 0.13 meV per atom in nine of ten, but about one magnetic run in fifty ended in another state."}, "notes": ["A learned potential took the relaxation's first steps, and DFT finished it. No distortion of lower symmetry was looked for, except any that an order of spins or orbitals brings, so the crystal may be unstable against one.", "The hull is built from a list of measured and predicted phases of these elements, in the same method. Most of those were relaxed by a learned potential and then loosely by DFT, which in a few left the potential's cell as it was.", "In our tests the cohesive energies of 22 transition metals missed by 0.4 eV per atom on average, and a compound carries its elements' errors in proportion.", "The states at the Fermi level are averaged over about 0.1 eV.", "The formation energy is relative to ω-Zr (lower in r²SCAN than its usual form), ferromagnetic fcc Ni and fcc Rh.", "Our list of phases has no other structure of this formula, so none was compared."], "caution": "Some of these results are doubtful; see the notes after them.", "structure": {"cell": {"a": 6.895, "c": 3.273}, "sites": [["Zr", "4g", 0.1797, 0.6797, 0], ["Ni", "4h", 0.3778, 0.8778, 0.5], ["Rh", "2b", 0, 0, 0.5]], "relaxed_in": "r²SCAN", "before_relaxation": {"source": "a calculated one from the Alexandria database", "space_group": "P4/mbm", "cell": {"a": 6.985, "c": 3.277}, "sites": [["Zr", "4g", 0.1785, 0.6785, 0], ["Ni", "4h", 0.3776, 0.8776, 0.5], ["Rh", "2b", 0, 0, 0.5]]}}, "values": {"formation_energy_eV_per_atom": -0.549, "energy_above_hull_meV_per_atom": 67, "cohesive_energy_eV_per_atom": 5.77, "band_gap_eV": 0.0, "states_at_fermi_level_per_eV_per_atom": 0.83, "unenhanced_sommerfeld_coefficient_mJ_per_K2_per_mol_of_atoms": 1.97, "density_g_per_cm3": 8.6, "volume_Å3_per_atom": 15.56, "magnetic_order": "none", "dimensions_of_bonding": 3, "is_polar": false, "nearest_neighbours_Å": {"Ni–Ni": 2.38, "Zr–Ni": 2.53, "Ni–Rh": 2.74}, "neighbours": {"Zr": "6 Ni (2 at 2.53 and 4 at 2.68 Å), 4 Rh at 3.01 Å and 2 Zr at 3.27 Å", "Ni": "1 Ni at 2.38 Å, 6 Zr (2 at 2.53 and 4 at 2.68 Å) and 2 Rh at 2.74 Å", "Rh": "4 Ni at 2.74 Å, 8 Zr at 3.01 Å and 2 Rh at 3.27 Å"}, "lowest_mixture_of_other_formulas": [{"formula": "ZrNi3", "space_group": "P6_3/mmc", "share_of_atoms": 0.4, "formation_energy_eV_per_atom": -0.441, "structure_is_from": "the Materials Project"}, {"formula": "ZrRh", "space_group": "Pnma", "share_of_atoms": 0.4, "formation_energy_eV_per_atom": -0.871, "structure_is_from": "the Materials Project"}, {"formula": "ZrNi", "space_group": "Cmcm", "share_of_atoms": 0.2, "formation_energy_eV_per_atom": -0.456, "structure_is_from": "the Materials Project"}], "energy_above_that_mixture_meV_per_atom": 67}, "notes_on_the_results": {"notes": ["In a separate calculation of its elastic constants at 0 K, a strain lowered the structure's energy, so it came out mechanically unstable. These values are for it undistorted.", "No lower state came from starting with parallel or opposed spins."]}, "run_times": {"relaxation_and_ground_state": ["The learned potential PET-OMat, first guess at the structure, which DFT may not use (10 atoms): 12 s on 4 vCPUs (AMD EPYC).", "r²SCAN single point, 10 runs: from 7 s (10 atoms, 216 k-points, light settings) to 44 s (20 atoms, 108 k-points, spin-polarised, light settings) on 4 vCPUs (Intel Xeon), summing to 3.3 min.", "r²SCAN single point, 2 runs (20 atoms, 108 k-points, spin-polarised, light settings): 10 to 13 s each on 16 vCPUs (AMD EPYC).", "r²SCAN relaxation (10 atoms, 252 k-points, 5 steps): 29 s on 4 vCPUs (Intel Xeon).", "r²SCAN relaxation (10 atoms, 550 k-points, 4 steps): 38 s on 16 vCPUs (Intel Xeon).", "r²SCAN single point with band energies (10 atoms, 256 k-points, bands at 158 k-points): 7 s on 16 vCPUs (AMD EPYC).", "Together these used 34 vCPU-minutes."]}}